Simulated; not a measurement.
{"formula": "MgMnGa2", "space_group": "P4/mmm", "property": "plasma frequency and Fermi velocity", "method": {"name": "r²SCAN", "program": "The DFT code and BoltzTraP2 26.3.1", "known_error": "In our tests on 28 metals, its plasma frequencies missed the measured ones by 13% in the median and were mostly too high, most of all in the magnets Fe and FeSn, at 1.7 and 2.6 times the measured."}, "notes": ["BoltzTraP2 interpolated the bands from 1020 irreducible k-points. The sums over the Fermi surface are at 300 K, without spin–orbit coupling. The plasma frequency is Drude's, unscreened. All electrons are taken to have one mean free path λ, which isn't calculated. Correlations that make electrons heavier are left out.", "These are the figures of the magnetic order that is given, and can change much with that order.", "The remaining notes are on the crystal's structure and ground state.", "r²SCAN can give a metal moments that are too large, or that the real one lacks, and can choose the wrong order."], "caution": "The crystal's structure or ground state is in some doubt; see the notes after the results.", "structure": {"cell": {"a": 2.881, "c": 7.814}, "sites": [["Mg", "1a", 0, 0, 0], ["Mn", "1b", 0, 0, 0.5], ["Ga", "2h", 0.5, 0.5, 0.2716]], "relaxed_in": "r²SCAN", "starting_structure": "a calculated one from the Alexandria database"}, "values": {"plasma_frequency_eV": 5.38, "rms_fermi_velocity_1e5_m_per_s": 7.69, "resistivity_times_mean_free_path_1e-16_ohm_m2": 13.9, "lowest_plasma_frequency_eV": 4.33, "highest_plasma_frequency_eV": 5.83, "resistivity_times_mean_free_path_along_best_axis_1e-16_ohm_m2": 12.1, "resistivity_times_mean_free_path_along_worst_axis_1e-16_ohm_m2": 19.5}, "ground_state": {"method": "r²SCAN", "program": "dft", "energy_above_hull_meV_per_atom": 66, "magnetic_order": "antiferromagnetic", "kind_of_order_is_decided_in_this_method": false}, "notes_on_the_results": {"notes": ["The plasma frequency is 5.83 eV in the ab plane and 4.33 along c, with a root mean square of 5.38. On their own k-mesh, these sums have 0.30 states per eV and atom at the Fermi level.", "The resistivity times λ is 12.1 × 10⁻¹⁶ Ω m² in the ab plane and 19.5 along c, with a harmonic mean of 13.9.", "The remaining notes are on the crystal's structure and ground state.", "The magnetic order is undecided, since the lowest states are too close to rank with confidence."]}, "run_times": {"this_property": ["r²SCAN single point with band energies, 7 runs (8 atoms, 1,536 k-points, spin-polarised): from 14 s (bands at 70 k-points) to 29 s (bands at 1,020 k-points) on 16 vCPUs (AMD EPYC), summing to 2.4 min.", "BoltzTraP2, band interpolation and Boltzmann transport, 4 runs (8 atoms, 10 bands): from 17 s (70 irreducible k-points) to 27 s (1,020 irreducible k-points) on 4 vCPUs (AMD EPYC), summing to 90 s.", "Together these used 44 vCPU-minutes."]}}